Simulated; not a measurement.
{"material": "amorphous Al₂O₃ on InAs", "family": "amorphous insulators on silicon, germanium and other cubic channels", "design": {"channel": "InAs", "host": "Al", "guest": null, "share": 0.1, "nitrogen": 0}, "what": "one periodic stack of amorphous Al₂O₃ and InAs(001), with two interfaces", "formula": "Al74In48As40O123", "method": "A stack is periodic, with two abrupt interfaces on InAs(001), and has no native oxide, interlayer, hydrogen or fixed charge. Both of the channel's faces end in In. The insulator has just enough extra anions to take the electrons of the faces' cut bonds. The insulator was melted and quenched between the faces by the learned potential PET-MAD, with every mass set to 25 u, under restraints that keep the channel whole, its back bonds free of anions, the anions apart and the film unpolarised. Then r²SCAN relaxed it for up to about eight steps at one k-point, with the channel's inner planes held, and lined up the two sides by the potentials at their atoms. The insulator's edges are medians over 6 cells of the glass alone, which PET-MAD quenched and r²SCAN relaxed. They are from PBE0 with 1/ε∞ of exact exchange, in one snapshot of PET-MAD's zero-point and 300 K vibrations. The channel's edges are HSE06's at r²SCAN's lattice, with the valence edge raised as spin–orbit coupling raises r²SCAN's. The code is our DFT code, but for the channel's lattice and spin–orbit shift and the glass's ε∞, which are VASP's.", "check_against_measurements": {"summary": "This method failed its check, against internal photoemission from one group on 12 channels and photoemission from seven groups on silicon. Between channels, a change in the insulator's conduction edge over the channel's valence edge was 0.68 eV off (root mean square), where 0.5 was allowed and predicting no change gives 0.70. A change of insulator was 0.69 eV off for electrons, against 0.64, and 0.87 for holes, against 0.92. Without silica, both were about twice as far off as predicting no change. Against internal photoemission, the conduction edges of insulators other than silica lay 0.5 eV too low on silicon, on average, and 0.5 eV too high on germanium. Barriers for holes were 0.7 eV too high on average, and Al₂O₃'s and HfO₂'s on silicon 0.9 to 2.3 eV too high. Nine of the alloy channels weren't compared, SiGe among them. The channel's gap, which the barrier for electrons subtracts, is unchecked, as are the density, the permittivity and the bonds.", "properties": {}}, "caveats": ["The potential feels no long-range field, and it sets where the ions near the interface end up, and so the interface's dipole. Melting eight pairs again in r²SCAN moved their mean barriers by up to 0.7 eV, and the standard errors leave that out.", "A stack has a gap if r²SCAN gives it over 0.3 eV at its one k-point. The others are averaged in, and the mean is unsound if they are the majority.", "By our own rule, a cell is partly crystallised if its cations' strongest Bragg peak is over half a perfect crystal's. Glassy ones have 0.15 to 0.4 of it, and some lie between.", "The hybrid's gaps of these glasses can miss those of real films by about 2 eV either way. Silica's is 9.9 eV against a measured 8.9 (Afanas'ev and Stesmans, 2000)."], "against_photoemission": "In this design's mean, the insulator's conduction edge over the channel's valence edge is 0.14 eV above one group's measured value, and the barrier for holes is 1.06 eV above what follows from that group's gap of the insulator.", "this_stack": {"electron_barrier_ev": 3.551, "hole_barrier_ev": 3.463, "r2scan_gap_at_one_k_point_ev": 0.983}, "mean_of_all_stacks": {"electron_barrier_ev": 3.353, "hole_barrier_ev": 3.661, "percent_with_a_gap": 100.0}, "partly_crystallised": false, "strongest_bragg_peak_of_the_cations": 0.148, "mean_atom_of_the_channel_faces": {"bonds_to_insulator_anions": 2.25, "bonds_to_insulator_cations": 0.5, "bonds_along_the_face": 0.0, "share_with_under_four_bonds": 0.062}, "largest_force_left_ev_angstrom": 0.135, "quench_ps": 13.8, "structure_from_learned_potential": {"lattice_angstrom": [[12.219, 0.0, 0.0], [0.0, 12.219, 0.0], [0.0, 0.0, 32.767]], "sites_fractional": [["In", 0.0344, 0.0353, 0.4644], ["In", 0.2541, 0.268, 0.4714], ["In", 0.0106, 0.5025, 0.4655], ["In", 0.2453, 0.7851, 0.4827], ["In", 0.4838, 0.9837, 0.458], ["In", 0.7957, 0.294, 0.4739], ["In", 0.5003, 0.5221, 0.4606], ["In", 0.7473, 0.7516, 0.4574], ["As", 0.1345, 0.3814, 0.4193], ["As", 0.3761, 0.1373, 0.4202], ["As", 0.1293, 0.8796, 0.4221], ["As", 0.3624, 0.6486, 0.4229], ["As", 0.6387, 0.383, 0.4251], ["As", 0.8859, 0.1457, 0.4217], ["As", 0.6323, 0.8863, 0.4147], ["As", 0.888, 0.6293, 0.4194], ["In", 0.007, 0.2585, 0.3719], ["In", 0.2557, 0.0044, 0.3744], ["In", 0.0096, 0.7586, 0.3728], ["In", 0.2592, 0.5106, 0.3738], ["In", 0.5094, 0.2553, 0.3755], ["In", 0.7636, 0.0179, 0.3728], ["In", 0.4983, 0.7498, 0.373], ["In", 0.7537, 0.5019, 0.3736], ["As", 0.125, 0.125, 0.3263], ["As", 0.375, 0.375, 0.3263], ["As", 0.125, 0.625, 0.3263], ["As", 0.375, 0.875, 0.3263], ["As", 0.625, 0.125, 0.3263], ["As", 0.875, 0.375, 0.3263], ["As", 0.625, 0.625, 0.3263], ["As", 0.875, 0.875, 0.3263], ["In", 0.0, 0.0, 0.2797], ["In", 0.25, 0.25, 0.2797], ["In", 0.0, 0.5, 0.2797], ["In", 0.25, 0.75, 0.2797], ["In", 0.5, 0.0, 0.2797], ["In", 0.75, 0.25, 0.2797], ["In", 0.5, 0.5, 0.2797], ["In", 0.75, 0.75, 0.2797], ["As", 0.125, 0.375, 0.2331], ["As", 0.375, 0.125, 0.2331], ["As", 0.125, 0.875, 0.2331], ["As", 0.375, 0.625, 0.2331], ["As", 0.625, 0.375, 0.2331], ["As", 0.875, 0.125, 0.2331], ["As", 0.625, 0.875, 0.2331], ["As", 0.875, 0.625, 0.2331], ["In", 0.0, 0.25, 0.1865], ["In", 0.25, 0.0, 0.1865], ["In", 0.0, 0.75, 0.1865], ["In", 0.25, 0.5, 0.1865], ["In", 0.5, 0.25, 0.1865], ["In", 0.75, 0.0, 0.1865], ["In", 0.5, 0.75, 0.1865], ["In", 0.75, 0.5, 0.1865], ["As", 0.125, 0.125, 0.1398], ["As", 0.375, 0.375, 0.1398], ["As", 0.125, 0.625, 0.1398], ["As", 0.375, 0.875, 0.1398], ["As", 0.625, 0.125, 0.1398], ["As", 0.875, 0.375, 0.1398], ["As", 0.625, 0.625, 0.1398], ["As", 0.875, 0.875, 0.1398], ["In", 0.9972, 0.0035, 0.0975], ["In", 0.2451, 0.2539, 0.0943], ["In", 0.999, 0.504, 0.0939], ["In", 0.2565, 0.745, 0.0955], ["In", 0.4933, 0.0081, 0.0948], ["In", 0.7557, 0.2439, 0.0961], ["In", 0.4985, 0.5029, 0.0946], ["In", 0.7543, 0.7497, 0.0945], ["As", 0.1287, 0.3897, 0.0458], ["As", 0.3492, 0.1099, 0.0506], ["As", 0.129, 0.8801, 0.056], ["As", 0.379, 0.6269, 0.0464], ["As", 0.6297, 0.3718, 0.0525], ["As", 0.8804, 0.1223, 0.0493], ["As", 0.6415, 0.8933, 0.0521], ["As", 0.8868, 0.638, 0.0458], ["In", 0.0095, 0.2473, 0.0064], ["In", 0.2474, 0.9451, 0.9954], ["In", 0.0227, 0.7725, 0.0016], ["In", 0.2705, 0.4936, 0.9957], ["In", 0.4696, 0.2599, 0.0211], ["In", 0.7789, 0.9849, 0.9998], ["In", 0.5091, 0.7707, 0.0129], ["In", 0.7696, 0.4869, 0.0127], ["Al", 0.6066, 0.2541, 0.8046], ["O", 0.2856, 0.7385, 0.75], ["O", 0.3683, 0.885, 0.6732], ["O", 0.9201, 0.5802, 0.8875], ["O", 0.0813, 0.6435, 0.7179], ["Al", 0.4561, 0.8868, 0.9379], ["O", 0.9163, 0.4843, 0.7494], ["Al", 0.1663, 0.3565, 0.7248], ["O", 0.155, 0.3444, 0.7797], ["Al", 0.3786, 0.2042, 0.5949], ["O", 0.1319, 0.7832, 0.5313], ["O", 0.9321, 0.2746, 0.8006], ["Al", 0.1421, 0.3103, 0.9159], ["Al", 0.0562, 0.2369, 0.7787], ["O", 0.0624, 0.2239, 0.7276], ["O", 0.1475, 0.183, 0.8851], ["Al", 0.186, 0.443, 0.8185], ["O", 0.9014, 0.7988, 0.7466], ["Al", 0.5632, 0.43, 0.8778], ["Al", 0.4099, 0.069, 0.7838], ["Al", 0.9689, 0.2532, 0.6872], ["Al", 0.1903, 0.0954, 0.8441], ["Al", 0.7562, 0.0453, 0.7902], ["O", 0.8044, 0.2572, 0.8964], ["Al", 0.2084, 0.8576, 0.7607], ["O", 0.8817, 0.3416, 0.6567], ["O", 0.365, 0.2319, 0.8942], ["Al", 0.7327, 0.4618, 0.586], ["Al", 0.9797, 0.4399, 0.5495], ["O", 0.4739, 0.5246, 0.5257], ["O", 0.0077, 0.3735, 0.9094], ["O", 0.6506, 0.3516, 0.6773], ["Al", 0.4851, 0.7962, 0.6868], ["Al", 0.6221, 0.9955, 0.5603], ["O", 0.4005, 0.8851, 0.9889], ["Al", 0.1877, 0.1384, 0.541], ["Al", 0.0102, 0.1013, 0.613], ["O", 0.1698, 0.7304, 0.8759], ["Al", 0.0694, 0.8292, 0.8558], ["Al", 0.334, 0.9351, 0.622], ["Al", 0.6678, 0.6482, 0.5272], ["O", 0.0607, 0.4001, 0.6929], ["O", 0.7595, 0.9695, 0.55], ["O", 0.9822, 0.811, 0.9019], ["O", 0.8609, 0.4399, 0.9672], ["Al", 0.8744, 0.3379, 0.9321], ["O", 0.1762, 0.4582, 0.8759], ["O", 0.1822, 0.284, 0.5337], ["Al", 0.5521, 0.3807, 0.6363], ["O", 0.0638, 0.3869, 0.591], ["Al", 0.9179, 0.4228, 0.7957], ["O", 0.5687, 0.6688, 0.8861], ["O", 0.575, 0.8091, 0.954], ["O", 0.4746, 0.1993, 0.7954], ["Al", 0.989, 0.0487, 0.8294], ["O", 0.3883, 0.37, 0.4797], ["O", 0.2222, 0.0529, 0.6797], ["Al", 0.8515, 0.0864, 0.545], ["Al", 0.4056, 0.2548, 0.8411], ["Al", 0.8649, 0.8561, 0.7912], ["O", 0.3655, 0.7771, 0.825], ["Al", 0.7578, 0.0599, 0.691], ["O", 0.1183, 0.8759, 0.7184], ["Al", 0.3627, 0.3907, 0.6963], ["Al", 0.217, 0.3608, 0.5779], ["Al", 0.0818, 0.6591, 0.6478], ["O", 0.7705, 0.1984, 0.5262], ["O", 0.5884, 0.9161, 0.687], ["O", 0.9919, 0.0293, 0.9305], ["O", 0.4908, 0.8298, 0.7407], ["Al", 0.8942, 0.9021, 0.9287], ["O", 0.687, 0.4679, 0.9001], ["Al", 0.1005, 0.8332, 0.5801], ["Al", 0.8242, 0.8417, 0.5612], ["Al", 0.2349, 0.7319, 0.9252], ["O", 0.2629, 0.4781, 0.7214], ["O", 0.5813, 0.3283, 0.5295], ["O", 0.0662, 0.5436, 0.5265], ["Al", 0.6709, 0.8688, 0.6442], ["O", 0.1725, 0.1124, 0.4885], ["Al", 0.7913, 0.5144, 0.87], ["O", 0.9798, 0.557, 0.6556], ["Al", 0.9669, 0.43, 0.6289], ["O", 0.8448, 0.1752, 0.6936], ["O", 0.5272, 0.9837, 0.5214], ["O", 0.3606, 0.6039, 0.8661], ["O", 0.4782, 0.4149, 0.7255], ["O", 0.2942, 0.9739, 0.7595], ["O", 0.7952, 0.9345, 0.6688], ["O", 0.1163, 0.075, 0.5796], ["O", 0.2359, 0.5095, 0.5845], ["Al", 0.2678, 0.6274, 0.7129], ["Al", 0.3871, 0.9757, 0.5376], ["Al", 0.8748, 0.7234, 0.8745], ["Al", 0.9028, 0.8766, 0.6371], ["O", 0.2488, 0.0451, 0.9421], ["Al", 0.318, 0.5503, 0.6262], ["O", 0.333, 0.1089, 0.5518], ["O", 0.4052, 0.4447, 0.6491], ["Al", 0.3945, 0.5231, 0.8181], ["O", 0.7315, 0.9066, 0.8099], ["Al", 0.6617, 0.2457, 0.5572], ["O", 0.4028, 0.0694, 0.6274], ["Al", 0.3801, 0.1161, 0.9271], ["O", 0.9978, 0.7794, 0.663], ["Al", 0.201, 0.1916, 0.6609], ["O", 0.3225, 0.1129, 0.828], ["Al", 0.7542, 0.262, 0.6542], ["O", 0.4156, 0.6333, 0.604], ["O", 0.4532, 0.0647, 0.7284], ["O", 0.5501, 0.3019, 0.8529], ["Al", 0.0296, 0.4882, 0.8766], ["O", 0.5534, 0.8634, 0.874], ["O", 0.1648, 0.8007, 0.9648], ["O", 0.7753, 0.7522, 0.5233], ["O", 0.9348, 0.7941, 0.8318], ["O", 0.0338, 0.4717, 0.8239], ["O", 0.5417, 0.5119, 0.8331], ["O", 0.7038, 0.3215, 0.6023], ["Al", 0.5623, 0.9656, 0.7363], ["O", 0.9579, 0.8657, 0.584], ["O", 0.3714, 0.8822, 0.5761], ["O", 0.5962, 0.9564, 0.611], ["Al", 0.6183, 0.6338, 0.8354], ["Al", 0.9966, 0.5232, 0.709], ["O", 0.6189, 0.6511, 0.4771], ["Al", 0.631, 0.405, 0.7268], ["O", 0.8996, 0.0026, 0.7917], ["O", 0.5829, 0.7435, 0.6499], ["O", 0.781, 0.7982, 0.9062], ["Al", 0.1239, 0.9428, 0.6681], ["O", 0.2981, 0.6651, 0.5282], ["Al", 0.4284, 0.7444, 0.7764], ["O", 0.9067, 0.1197, 0.8628], ["O", 0.2507, 0.2507, 0.6164], ["Al", 0.1176, 0.0966, 0.9289], ["O", 0.4693, 0.0149, 0.9206], ["Al", 0.5527, 0.1018, 0.6277], ["O", 0.4356, 0.5988, 0.7746], ["O", 0.1463, 0.8085, 0.8062], ["O", 0.241, 0.5705, 0.8062], ["O", 0.1874, 0.8897, 0.6231], ["O", 0.4422, 0.439, 0.9088], ["Al", 0.0117, 0.7729, 0.7171], ["O", 0.2539, 0.3828, 0.9382], ["O", 0.44, 0.2072, 0.9625], ["O", 0.4939, 0.2489, 0.6278], ["O", 0.9487, 0.0265, 0.5157], ["O", 0.8822, 0.1293, 0.5945], ["Al", 0.5, 0.5626, 0.7284], ["O", 0.72, 0.5265, 0.5411], ["O", 0.6385, 0.5477, 0.7295], ["O", 0.7791, 0.8088, 0.6118], ["O", 0.42, 0.6523, 0.6975], ["O", 0.0595, 0.1977, 0.6502], ["O", 0.3711, 0.3355, 0.5677], ["O", 0.9214, 0.3898, 0.5033], ["Al", 0.6393, 0.7834, 0.9072], ["O", 0.0947, 0.1239, 0.8059], ["O", 0.3469, 0.9183, 0.4906], ["Al", 0.3932, 0.3301, 0.9396], ["Al", 0.833, 0.2468, 0.8425], ["O", 0.3659, 0.7908, 0.9136], ["O", 0.0986, 0.9765, 0.8563], ["O", 0.8238, 0.4069, 0.8371], ["O", 0.698, 0.0357, 0.7413], ["O", 0.5966, 0.1311, 0.5758], ["O", 0.7894, 0.013, 0.9362], ["Al", 0.3399, 0.9995, 0.7066], ["O", 0.9992, 0.9898, 0.6497], ["O", 0.5282, 0.9812, 0.7941], ["O", 0.4093, 0.3982, 0.9911], ["Al", 0.4513, 0.3808, 0.5273], ["O", 0.3366, 0.388, 0.828], ["Al", 0.44, 0.7358, 0.8709], ["O", 0.2688, 0.278, 0.6986], ["Al", 0.3052, 0.5034, 0.9017], ["Al", 0.5927, 0.8801, 0.8229], ["Al", 0.8712, 0.1252, 0.9176], ["O", 0.7604, 0.6402, 0.8453], ["O", 0.2245, 0.622, 0.6602], ["Al", 0.1677, 0.6292, 0.5519], ["O", 0.8925, 0.8633, 0.9813], ["O", 0.5664, 0.7433, 0.8072], ["Al", 0.4275, 0.643, 0.5494], ["O", 0.2592, 0.5952, 0.9418], ["O", 0.6699, 0.135, 0.658], ["Al", 0.2374, 0.7035, 0.8272], ["O", 0.6692, 0.3317, 0.7686], ["O", 0.6154, 0.5102, 0.6174], ["Al", 0.5588, 0.6457, 0.6125], ["O", 0.8952, 0.2175, 0.9606], ["O", 0.1054, 0.6899, 0.5967], ["O", 0.1184, 0.2179, 0.9591], ["O", 0.7239, 0.1656, 0.818], ["O", 0.8782, 0.4677, 0.5882], ["O", 0.5664, 0.6979, 0.5614]]}, "structure_after_r2scan": {"lattice_angstrom": [[12.219, 0.0, 0.0], [0.0, 12.219, 0.0], [0.0, 0.0, 32.767]], "sites_fractional": [["In", 0.0192, 0.0246, 0.4588], ["In", 0.2399, 0.2574, 0.4682], ["In", 0.9969, 0.4902, 0.4629], ["In", 0.2337, 0.7688, 0.4815], ["In", 0.4723, 0.9714, 0.4554], ["In", 0.7701, 0.2901, 0.4743], ["In", 0.4865, 0.5076, 0.4567], ["In", 0.7349, 0.7393, 0.4561], ["As", 0.1267, 0.3774, 0.4168], ["As", 0.3698, 0.1292, 0.4189], ["As", 0.123, 0.8693, 0.4202], ["As", 0.3551, 0.6442, 0.4214], ["As", 0.6291, 0.3768, 0.4213], ["As", 0.8728, 0.1457, 0.4204], ["As", 0.6277, 0.8802, 0.4138], ["As", 0.8804, 0.6238, 0.4179], ["In", 0.0002, 0.2524, 0.3718], ["In", 0.2494, 0.9974, 0.3744], ["In", 0.0032, 0.7522, 0.3722], ["In", 0.2545, 0.5063, 0.3734], ["In", 0.5024, 0.2481, 0.3749], ["In", 0.7599, 0.0138, 0.373], ["In", 0.4942, 0.7451, 0.3729], ["In", 0.749, 0.4974, 0.3729], ["As", 0.125, 0.125, 0.3263], ["As", 0.375, 0.375, 0.3263], ["As", 0.125, 0.625, 0.3263], ["As", 0.375, 0.875, 0.3263], ["As", 0.625, 0.125, 0.3263], ["As", 0.875, 0.375, 0.3263], ["As", 0.625, 0.625, 0.3263], ["As", 0.875, 0.875, 0.3263], ["In", 0.0, 0.0, 0.2797], ["In", 0.25, 0.25, 0.2797], ["In", 0.0, 0.5, 0.2797], ["In", 0.25, 0.75, 0.2797], ["In", 0.5, 0.0, 0.2797], ["In", 0.75, 0.25, 0.2797], ["In", 0.5, 0.5, 0.2797], ["In", 0.75, 0.75, 0.2797], ["As", 0.125, 0.375, 0.2331], ["As", 0.375, 0.125, 0.2331], ["As", 0.125, 0.875, 0.2331], ["As", 0.375, 0.625, 0.2331], ["As", 0.625, 0.375, 0.2331], ["As", 0.875, 0.125, 0.2331], ["As", 0.625, 0.875, 0.2331], ["As", 0.875, 0.625, 0.2331], ["In", 0.0, 0.25, 0.1865], ["In", 0.25, 0.0, 0.1865], ["In", 0.0, 0.75, 0.1865], ["In", 0.25, 0.5, 0.1865], ["In", 0.5, 0.25, 0.1865], ["In", 0.75, 0.0, 0.1865], ["In", 0.5, 0.75, 0.1865], ["In", 0.75, 0.5, 0.1865], ["As", 0.125, 0.125, 0.1398], ["As", 0.375, 0.375, 0.1398], ["As", 0.125, 0.625, 0.1398], ["As", 0.375, 0.875, 0.1398], ["As", 0.625, 0.125, 0.1398], ["As", 0.875, 0.375, 0.1398], ["As", 0.625, 0.625, 0.1398], ["As", 0.875, 0.875, 0.1398], ["In", 0.9957, 0.0048, 0.0966], ["In", 0.2473, 0.2499, 0.0927], ["In", 0.0024, 0.4988, 0.0929], ["In", 0.2564, 0.7442, 0.0941], ["In", 0.4936, 0.0072, 0.0938], ["In", 0.7509, 0.2473, 0.0947], ["In", 0.4986, 0.5014, 0.0934], ["In", 0.7529, 0.7496, 0.0932], ["As", 0.1218, 0.3781, 0.042], ["As", 0.3438, 0.099, 0.0483], ["As", 0.1216, 0.875, 0.0536], ["As", 0.3728, 0.6196, 0.0434], ["As", 0.62, 0.3653, 0.0477], ["As", 0.8699, 0.115, 0.0475], ["As", 0.6349, 0.887, 0.0485], ["As", 0.8824, 0.6274, 0.044], ["In", 0.9972, 0.2345, 0.0023], ["In", 0.2334, 0.9299, 0.9906], ["In", 0.0127, 0.7611, 0.0004], ["In", 0.2624, 0.4826, 0.9923], ["In", 0.4602, 0.2487, 0.0154], ["In", 0.7741, 0.9754, 0.9959], ["In", 0.4974, 0.7675, 0.0091], ["In", 0.7646, 0.478, 0.0089], ["Al", 0.5876, 0.2306, 0.8], ["O", 0.2687, 0.7172, 0.743], ["O", 0.3513, 0.8632, 0.6681], ["O", 0.9021, 0.5581, 0.8813], ["O", 0.0561, 0.6231, 0.7105], ["Al", 0.4406, 0.8715, 0.9306], ["O", 0.8985, 0.4552, 0.7434], ["Al", 0.1454, 0.3342, 0.7191], ["O", 0.1354, 0.3222, 0.7739], ["Al", 0.3633, 0.1833, 0.5895], ["O", 0.1182, 0.7587, 0.5286], ["O", 0.9122, 0.2508, 0.795], ["Al", 0.1267, 0.2916, 0.9108], ["Al", 0.0368, 0.2144, 0.7734], ["O", 0.0432, 0.2052, 0.7219], ["O", 0.1281, 0.1623, 0.8798], ["Al", 0.1676, 0.4195, 0.8129], ["O", 0.8756, 0.7747, 0.7412], ["Al", 0.5428, 0.4083, 0.8722], ["Al", 0.3898, 0.0465, 0.7796], ["Al", 0.9503, 0.2279, 0.6813], ["Al", 0.1696, 0.073, 0.8391], ["Al", 0.7366, 0.022, 0.786], ["O", 0.7906, 0.2364, 0.8917], ["Al", 0.1881, 0.8309, 0.7571], ["O", 0.8648, 0.3169, 0.6508], ["O", 0.3447, 0.2135, 0.889], ["Al", 0.7187, 0.4375, 0.5821], ["Al", 0.966, 0.4212, 0.5462], ["O", 0.4626, 0.5022, 0.5213], ["O", 0.9912, 0.3521, 0.904], ["O", 0.6335, 0.3295, 0.6719], ["Al", 0.4688, 0.775, 0.6822], ["Al", 0.6072, 0.9718, 0.5564], ["O", 0.3876, 0.876, 0.9818], ["Al", 0.1722, 0.1223, 0.5353], ["Al", 0.9947, 0.0782, 0.6071], ["O", 0.1507, 0.7083, 0.8728], ["Al", 0.051, 0.8051, 0.8508], ["Al", 0.3141, 0.9142, 0.6176], ["Al", 0.6548, 0.622, 0.5236], ["O", 0.0446, 0.3805, 0.6849], ["O", 0.743, 0.9448, 0.5439], ["O", 0.9633, 0.7902, 0.8965], ["O", 0.8453, 0.4215, 0.9617], ["Al", 0.86, 0.3159, 0.9281], ["O", 0.1587, 0.4372, 0.8703], ["O", 0.1659, 0.2691, 0.5287], ["Al", 0.5304, 0.3603, 0.6332], ["O", 0.0501, 0.3674, 0.5869], ["Al", 0.899, 0.3989, 0.7906], ["O", 0.5475, 0.6461, 0.8818], ["O", 0.5569, 0.7921, 0.9487], ["O", 0.4564, 0.1757, 0.7903], ["Al", 0.9695, 0.0246, 0.8237], ["O", 0.3793, 0.3548, 0.4731], ["O", 0.205, 0.0296, 0.6746], ["Al", 0.8357, 0.0618, 0.5388], ["Al", 0.3855, 0.2322, 0.8358], ["Al", 0.8431, 0.8312, 0.7866], ["O", 0.3449, 0.7559, 0.8198], ["Al", 0.7373, 0.0383, 0.687], ["O", 0.0969, 0.8537, 0.7147], ["Al", 0.3443, 0.3677, 0.6925], ["Al", 0.2027, 0.3416, 0.5738], ["Al", 0.0637, 0.6377, 0.6462], ["O", 0.7545, 0.1745, 0.5207], ["O", 0.57, 0.8958, 0.6826], ["O", 0.9777, 0.0094, 0.9245], ["O", 0.473, 0.8057, 0.7358], ["Al", 0.8803, 0.8817, 0.9249], ["O", 0.6666, 0.4463, 0.8937], ["Al", 0.0829, 0.808, 0.5773], ["Al", 0.8086, 0.8188, 0.5577], ["Al", 0.2182, 0.7148, 0.9217], ["O", 0.2452, 0.4554, 0.7162], ["O", 0.5716, 0.3007, 0.5205], ["O", 0.0531, 0.5244, 0.5231], ["Al", 0.6541, 0.8476, 0.6404], ["O", 0.1567, 0.102, 0.482], ["Al", 0.7727, 0.4921, 0.8646], ["O", 0.958, 0.5369, 0.6503], ["Al", 0.9531, 0.4077, 0.6253], ["O", 0.8264, 0.1517, 0.6882], ["O", 0.511, 0.9588, 0.5179], ["O", 0.3369, 0.585, 0.8599], ["O", 0.4622, 0.3927, 0.72], ["O", 0.2731, 0.9482, 0.7554], ["O", 0.7771, 0.9146, 0.6642], ["O", 0.0985, 0.0563, 0.5723], ["O", 0.224, 0.4889, 0.5802], ["Al", 0.2587, 0.604, 0.7083], ["Al", 0.3698, 0.9572, 0.5336], ["Al", 0.8561, 0.7015, 0.8701], ["Al", 0.8846, 0.8566, 0.633], ["O", 0.2325, 0.0283, 0.9372], ["Al", 0.302, 0.5295, 0.623], ["O", 0.317, 0.0917, 0.5452], ["O", 0.3868, 0.4206, 0.6446], ["Al", 0.3743, 0.5, 0.8124], ["O", 0.7103, 0.8828, 0.8047], ["Al", 0.6466, 0.2216, 0.5527], ["O", 0.3859, 0.0482, 0.6202], ["Al", 0.3627, 0.0988, 0.9222], ["O", 0.9788, 0.7612, 0.6583], ["Al", 0.1848, 0.1691, 0.6556], ["O", 0.3013, 0.0927, 0.8223], ["Al", 0.7363, 0.2395, 0.6493], ["O", 0.4012, 0.6099, 0.6003], ["O", 0.4317, 0.0407, 0.7241], ["O", 0.5304, 0.2804, 0.8475], ["Al", 0.0117, 0.4661, 0.8713], ["O", 0.5347, 0.8399, 0.8697], ["O", 0.1505, 0.7856, 0.961], ["O", 0.7633, 0.7256, 0.5205], ["O", 0.9155, 0.7699, 0.8265], ["O", 0.0154, 0.4475, 0.8185], ["O", 0.5204, 0.4907, 0.8276], ["O", 0.6919, 0.2969, 0.5963], ["Al", 0.5426, 0.9431, 0.7322], ["O", 0.9414, 0.8436, 0.5795], ["O", 0.3475, 0.862, 0.5708], ["O", 0.5795, 0.9338, 0.6065], ["Al", 0.5983, 0.6113, 0.8317], ["Al", 0.9757, 0.5004, 0.7033], ["O", 0.6089, 0.6329, 0.4729], ["Al", 0.6147, 0.3815, 0.7219], ["O", 0.8794, 0.9778, 0.7862], ["O", 0.5671, 0.7223, 0.6455], ["O", 0.7625, 0.7737, 0.9021], ["Al", 0.1035, 0.9196, 0.6644], ["O", 0.2859, 0.6425, 0.5239], ["Al", 0.4086, 0.7224, 0.7718], ["O", 0.887, 0.0956, 0.857], ["O", 0.2353, 0.2296, 0.6109], ["Al", 0.1011, 0.0797, 0.925], ["O", 0.4476, 0.9975, 0.9102], ["Al", 0.5354, 0.0792, 0.6227], ["O", 0.4159, 0.5764, 0.7686], ["O", 0.1278, 0.7773, 0.8019], ["O", 0.2219, 0.5473, 0.8], ["O", 0.1681, 0.8689, 0.619], ["O", 0.4214, 0.4198, 0.9021], ["Al", 0.9881, 0.7522, 0.7127], ["O", 0.2365, 0.3663, 0.9333], ["O", 0.4237, 0.1896, 0.9574], ["O", 0.4787, 0.2279, 0.6217], ["O", 0.9287, 0.001, 0.5079], ["O", 0.8672, 0.1037, 0.5879], ["Al", 0.4862, 0.5405, 0.7237], ["O", 0.7037, 0.4968, 0.5357], ["O", 0.6239, 0.524, 0.7236], ["O", 0.7616, 0.7883, 0.6076], ["O", 0.4068, 0.6277, 0.6915], ["O", 0.0434, 0.1747, 0.6443], ["O", 0.3581, 0.3126, 0.561], ["O", 0.9072, 0.3757, 0.499], ["Al", 0.6212, 0.7594, 0.9031], ["O", 0.0749, 0.1012, 0.8002], ["O", 0.3307, 0.9063, 0.485], ["Al", 0.3748, 0.3122, 0.9345], ["Al", 0.8148, 0.2239, 0.8378], ["O", 0.3476, 0.7733, 0.908], ["O", 0.0801, 0.9518, 0.8491], ["O", 0.8044, 0.3842, 0.8316], ["O", 0.6774, 0.0148, 0.7371], ["O", 0.5798, 0.1077, 0.5704], ["O", 0.7755, 0.992, 0.9312], ["Al", 0.3188, 0.9733, 0.7033], ["O", 0.9817, 0.9693, 0.6442], ["O", 0.507, 0.957, 0.7895], ["O", 0.3974, 0.3837, 0.9842], ["Al", 0.442, 0.3581, 0.5216], ["O", 0.3174, 0.3645, 0.8209], ["Al", 0.4214, 0.7162, 0.8659], ["O", 0.2497, 0.2561, 0.6931], ["Al", 0.2852, 0.4842, 0.8975], ["Al", 0.5725, 0.8575, 0.8186], ["Al", 0.8568, 0.1042, 0.9123], ["O", 0.7403, 0.6183, 0.8403], ["O", 0.2089, 0.6006, 0.6565], ["Al", 0.1543, 0.6089, 0.5493], ["O", 0.8828, 0.849, 0.9776], ["O", 0.5449, 0.7203, 0.8033], ["Al", 0.4136, 0.6179, 0.5461], ["O", 0.2451, 0.5783, 0.9373], ["O", 0.6519, 0.1129, 0.6528], ["Al", 0.221, 0.6753, 0.8255], ["O", 0.6495, 0.3067, 0.7634], ["O", 0.5982, 0.4856, 0.6122], ["Al", 0.5441, 0.6226, 0.609], ["O", 0.8828, 0.1954, 0.9559], ["O", 0.0897, 0.6667, 0.5943], ["O", 0.1031, 0.2016, 0.9542], ["O", 0.7048, 0.143, 0.8132], ["O", 0.8636, 0.4465, 0.5839], ["O", 0.5529, 0.6726, 0.5574]]}, "definitions": "The barrier for holes is the channel's valence edge less the insulator's, and that for electrons is the insulator's conduction edge less the channel's. By our own rule, the glass's valence edge passes over one filled level for every 20 anions, which in oxides usually puts it 0.2 to 0.7 eV under the highest, and with nitrogen can put it further. Its conduction edge passes over up to as many empty levels that are spread over fewer than ten atoms.", "run_times": ["r²SCAN and HSE06 on the channel's crystal in our DFT code (8 atoms): 52 s on 16 vCPUs (AMD EPYC).", "melt, quench and vibrations of the glass with PET-MAD, 6 runs (125 atoms): 1,840 to 2,189 s each on 4 vCPUs (Intel Xeon).", "r²SCAN relaxation of the glass in our DFT code, 6 runs (125 atoms): 111 to 282 s each on 16 vCPUs (AMD EPYC, Intel Xeon).", "levels of the glass in our DFT code, once with HSE06 and twice with dielectric-dependent PBE0, 6 runs (125 atoms): 141 to 354 s each on 16 vCPUs (AMD EPYC, Intel Xeon).", "melt and quench of the insulator on the channel with PET-MAD, 10 runs (285 atoms): 770 to 1,747 s each on 16 vCPUs (AMD EPYC, Intel Xeon).", "r²SCAN relaxation of the stack in our DFT code, 10 runs (285 atoms): 229 to 521 s each on 16 vCPUs (AMD EPYC, Intel Xeon)."]}